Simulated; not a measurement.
{"formula": "RbLiMo3O10", "space_group": "Pnma", "property": "refractive index and optical absorption", "method": {"name": "r²SCAN by independent particles, moved to HSE06's gap, without excitons, local fields, phonons or spin–orbit coupling", "program": "dft", "known_error": "In our tests on 54 crystals with direct gaps over 1.2 eV, it missed the refractive index measured below the gap by 3% on average, while Abbe numbers were about a quarter too high, and absorption near the edge was often only half the measured."}, "notes": ["The onsets share the error of HSE06's gap. In our tests on 35 oxides of early transition metals to which it gave over 4 eV, HSE06's gap was always wider than the measured one, mostly an edge of absorption, by 1.0 eV on average.", "Coordinates of k are in the reciprocal axes of the conventional cell.", "The remaining notes are on the crystal's structure and ground state.", "In a wide-gap oxide of Ti, V, Nb, Ta, Mo or W, the gap in r²SCAN is typically 0 to 15% below the measured edge of absorption, by our tests."], "structure": {"cell": {"a": 8.643, "b": 7.542, "c": 13.705}, "sites": [["Rb", "4c", 0.0966, 0.25, 0.0979], ["Li", "4c", 0.0605, 0.25, 0.8489], ["Mo", "4c", 0.1745, 0.25, 0.5993], ["Mo", "8d", 0.1318, 0.0016, 0.3977], ["O", "4c", 0.1299, 0.25, 0.4339], ["O", "4c", 0.1558, 0.25, 0.7236], ["O", "4c", 0.372, 0.25, 0.5766], ["O", "4c", 0.418, 0.25, 0.9111], ["O", "8d", 0.1008, 0.0323, 0.2765], ["O", "8d", 0.1142, 0.0132, 0.5657], ["O", "8d", 0.1723, 0.0428, 0.9087]], "relaxed_in": "r²SCAN", "starting_structure": "a measured one from the Crystallography Open Database"}, "values": {"refractive_index_at_long_wavelengths": 2.02, "electronic_permittivity": 4.07, "refractive_index_at_589_nm": 2.08, "refractive_index_at_589_nm_by_polarisation": {"along a": 2.09, "along b": 2.07, "along c": 2.07}, "birefringence_at_long_wavelengths": 0.026, "birefringence_at_589_nm": 0.016, "abbe_number": 23, "onset_of_direct_absorption_at_1_per_μm_eV": 4.42, "onset_above_band_gap_eV": 0.22, "onset_of_direct_absorption_at_10_per_μm_eV": 4.63, "direct_absorption_at_589_nm_per_μm": 0, "efficiency_of_an_ideal_solar_cell_0.5_μm_thick_by_direct_absorption_percent": 0.0}, "ground_state": {"method": "r²SCAN", "program": "dft", "energy_above_hull_meV_per_atom": 0, "magnetic_order": "none"}, "notes_on_the_results": {"notes": ["Every transition is moved up by 1.12 eV, which makes the least direct gap 4.39 eV, as in HSE06. The band gap in HSE06 is 4.20 eV, and without phonons nothing is absorbed between the two.", "The transition across r²SCAN's least direct gap, at a point near k = (0, 0.43, 0), is weak: its Kane energy 2|p|²/m is 0.02 eV, as a mean over polarisations (0.01 along a, 0.02 along b and 0.02 along c). That is summed over the 4 transitions within about 0.03 eV of the lowest. The first transition at that point whose mean Kane energy is 1 eV or more lies 0.30 eV higher.", "Some polarisation reaches 1 per μm at 4.41 eV, and at 4.62 eV all of them do, a spread of 0.21 eV. By axis, it is first reached at 4.62 eV along a, 4.41 eV along b and 4.42 eV along c.", "Up to 11 eV, the mean ε₂, smoothed by 0.1 eV, has peaks of 7.9 at 6.5 eV and 5.7 at 9.8 eV."]}, "run_times": {"this_property": ["HSE06 single point with band energies (60 atoms, 8 k-points, bands at 5 k-points): 47 s on 32 vCPUs (Intel Xeon).", "r²SCAN single point with independent-particle optics (60 atoms, 24 k-points, 12-point k-mesh for the optics, 474 bands, k·p interpolation between the k-points): 1.8 min on 16 vCPUs (AMD EPYC).", "r²SCAN single point with independent-particle optics (60 atoms, 24 k-points, 1 k-point for the optics, 155 empty bands): 52 s on 16 vCPUs (AMD EPYC).", "Together these used 67 vCPU-minutes."]}}